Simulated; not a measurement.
{"formula": "Na2PdCl5", "space_group": "Cmcm", "property": "electric field gradients and quadrupole couplings", "method": {"name": "r²SCAN+rVV10", "program": "dft", "known_error": "In our tests on 74 crystals, 83 quadrupole couplings of various elements lay typically 10% from the measured ones, and within 25% four times in five, though small ones can be far off."}, "notes": ["The gradients are for atoms at rest. Vzz is the tensor's principal value of largest size. A coupling is the size of eQVzz/h, for the isotope's tabulated quadrupole moment Q (Stone, IAEA, INDC(NDS)-0833, 2021). A site's number counts its element's sites in the structure's order."], "caution": "Some of these results are doubtful; see the notes after them.", "values": {"sites": {"Na": {"Vzz_1e21_V_per_m2": 0.8, "asymmetry": 0.26, "isotope": "23Na", "quadrupole_coupling_size_MHz": 2.01, "highest_NQR_line_MHz": 1.02}, "Pd": {"Vzz_1e21_V_per_m2": null}, "Cl1": {"Vzz_1e21_V_per_m2": 26.0, "asymmetry": 0.02, "Vzz_axis": "along a (towards a neighbouring Pd)", "isotope": "35Cl", "quadrupole_coupling_size_MHz": 51.4, "highest_NQR_line_MHz": 25.7}, "Cl2": {"Vzz_1e21_V_per_m2": 24.8, "asymmetry": 0.14, "Vzz_axis": "towards a neighbouring Pd", "isotope": "35Cl", "quadrupole_coupling_size_MHz": 48.9, "highest_NQR_line_MHz": 24.5}, "Cl3": {"Vzz_1e21_V_per_m2": 19.2, "asymmetry": 0.16, "Vzz_axis": "towards a neighbouring Pd", "isotope": "35Cl", "quadrupole_coupling_size_MHz": 37.9, "highest_NQR_line_MHz": 19.0}}}, "structure": {"cell": {"a": 5.227, "b": 12.651, "c": 12.08}, "sites": [["Na", "8f", 0, 0.163, 0.0776], ["Pd", "4c", 0, 0.816, 0.25], ["Cl", "4c", 0, 0.3104, 0.25], ["Cl", "8f", 0, 0.0547, 0.6162], ["Cl", "8f", 0, 0.3133, 0.6099]], "relaxed_in": "r²SCAN+rVV10", "starting_structure": "a calculated one from the Open Quantum Materials Database"}, "ground_state": {"method": "r²SCAN+rVV10", "program": "dft", "energy_above_hull_meV_per_atom": 40, "magnetic_order": "none"}, "notes_on_the_results": {"notes": ["In 10²¹ V/m², Vzz comes out as −5.51 (asymmetry 0.00) at Pd. That isn't given as a value, since it's what is left of large parts that cancel, on which our codes have disagreed.", "By Löwdin's projections, Cl1's p orbital along the axis of Vzz holds 1.55 electrons, and the two across it 1.96 each on average; Cl2's p orbital along the axis of Vzz holds 1.55 electrons, and the two across it 1.96 each on average; Cl3's p orbital along the axis of Vzz holds 1.63 electrons, and the two across it 1.95 each on average. These counts move charge from anions to cations, so they compare only between sites with like neighbours, and to about 0.03 electron. In our tests such counts followed large changes of a gradient, but not always those of about 10%.", "At Na, a coarser mesh of k-points may change the gradient by up to a quarter, or by 0.04 × 10²¹ V/m² where it is small.", "The remaining notes are on the crystal's structure and ground state.", "In our runs, under 1% of the halogen-rich crystals that began from a measured structure were metals without moments. So the real crystal may distort, split its valences or take moments, and have a gap, though HSE06 seldom opened one in such a metal's own structure."]}, "run_times": {"this_property": ["r²SCAN+rVV10 single point with electric field gradients, 2 runs (16 atoms): 18 s (240 k-points) and 44 s (450 k-points) on 16 vCPUs (Intel Xeon).", "r²SCAN+rVV10 single point (16 atoms, 240 k-points): 20 s on 16 vCPUs (Intel Xeon).", "Together these used 22 vCPU-minutes."]}}